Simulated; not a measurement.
{"formula": "FeSiO3", "space_group": "Pbca", "property": "the elastic constants, and the bulk, shear and Young's moduli", "method": {"name": "small strains, starting from the crystal as relaxed in r²SCAN", "program": "our DFT code", "run_in": "r²SCAN", "as_run": ["Our DFT code strained the relaxed crystal, in r²SCAN."], "by_quantity": ["bulk modulus: r²SCAN, Hill's mean"], "in_general": "The cell is strained slightly along each independent direction, its atoms are relaxed, and the elastic constants are read from the stresses, in the ground state's own method and magnetic order. The moduli are Hill's means for a dense polycrystal at 0 K. They say how a perfect crystal gives at first, and nothing of when it yields or breaks. Our DFT code, VASP or ABINIT gives the forces and stresses, and our own scripts fit the constants to them. Outside our DFT code they also relax the atoms, and they correct VASP's stress for its cutoff."}, "notes": ["Our DFT code strained the relaxed crystal, in r²SCAN."], "structure": {"cell": {"a": 5.241, "b": 18.512, "c": 9.028}, "sites": [["Fe", "8c", 0.1257, 0.1251, 0.1571], ["Fe", "8c", 0.1178, 0.123, 0.5037], ["Si", "8c", 0.0573, 0.7237, 0.6607], ["Si", "8c", 0.2162, 0.026, 0.8333], ["O", "8c", 0.0477, 0.6891, 0.1603], ["O", "8c", 0.0634, 0.6846, 0.5013], ["O", "8c", 0.0778, 0.5519, 0.7047], ["O", "8c", 0.1752, 0.1943, 0.7351], ["O", "8c", 0.1938, 0.5648, 0.9835], ["O", "8c", 0.218, 0.562, 0.331]], "relaxed_in": "r²SCAN", "starting_structure": "a measured one from the Crystallography Open Database"}, "values": {"bulk_modulus_in_GPa": 87, "shear_modulus_in_GPa": 52, "Young's_modulus_in_GPa": 131}, "notes_on_the_results": {"notes": ["Elastic constants in GPa (atoms relaxed under strains of about 1%, x along a and y in the plane of a and b): C₁₁ = 147, C₁₂ = 58.5, C₁₃ = 32.2, C₂₂ = 190, C₂₃ = 86.1, C₃₃ = 128, C₄₄ = 53.9, C₅₅ = 62.3, C₆₆ = 56.6.", "A polycrystal, by Hill's mean: bulk modulus 87.3 GPa, shear modulus 52.3 GPa, Young's modulus 131 GPa, Poisson's ratio 0.25."]}, "run_times": {"this_calculation": ["Our DFT code, r²SCAN relaxation in a fixed cell for the elastic constants, 7 runs (80 atoms, 64 k-points, spin-polarised): from 6.7 min (5 steps) to 26 min (6 steps) on 16 vCPUs, summing to 1.9 h.", "Our DFT code, r²SCAN single point for the elastic constants (80 atoms, 64 k-points, spin-polarised): 2.8 min on 16 vCPUs (AMD EPYC).", "Together these used 32 vCPU-hours."]}}